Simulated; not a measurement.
{"formula": "Ca3Pb5Br16", "space_group": "Cm", "property": "Bader charges", "method": {"name": "r²SCAN+rVV10, with Bader's analysis of the density", "program": "our DFT code", "known_error": "In our tests on over 100 crystals, our DFT code's and VASP's mean charges of an element differed by 0.01 e in the median, and by about 0.3 e at most, in perchlorates, where our DFT code's match a calculation with all the electrons."}, "notes": ["Sites are numbered by element in the order of the structure's list, and are given only where an element's atoms differ by 0.05 e or more.", "A Bader charge is not an oxidation state: in a salt it's usually smaller, and in an alloy it also counts how the atoms share the space.", "Our own script averages the atoms' charges, and gives any maximum of the density on a bond between two like atoms of a non-metal or metalloid to those atoms.", "The values leave out spin–orbit coupling.", "The remaining notes are on the crystal's structure and ground state.", "Without spin–orbit coupling, the gap in r²SCAN+rVV10 of a halide of Tl or Pb is typically about 10% too narrow.", "With spin–orbit coupling a gap in r²SCAN+rVV10 is usually too narrow, so it needn't be nearer the real one than the gap without."], "values": {"mean_charges_e": {"Ca": 1.56, "Pb": 1.2, "Br": -0.67}, "charges_of_unlike_sites_e": {"Br1": -0.73, "Br2": -0.65, "Br3": -0.71, "Br4": -0.61, "Br5": -0.72, "Br6": -0.72, "Br7": -0.59, "Br8": -0.66, "Br9": -0.67, "Br10": -0.67, "Br11": -0.66, "Br12": -0.65}, "mean_basin_volumes_Å3": {"Ca": 13.8, "Pb": 25.3, "Br": 41.5}}, "structure": {"cell": {"a": 15.043, "b": 8.574, "c": 13.251, "beta": 90.47}, "sites": [["Ca", "2a", 0, 0, 0], ["Ca", "4b", 0.0832, 0.2508, 0.5029], ["Pb", "2a", 0.3337, 0, 0.4987], ["Pb", "2a", 0.5017, 0, 0.2368], ["Pb", "2a", 0.8361, 0, 0.7327], ["Pb", "4b", 0.2511, 0.2501, 0.0002], ["Br", "2a", 0.0109, 0, 0.6221], ["Br", "2a", 0.1588, 0, 0.8768], ["Br", "2a", 0.1592, 0, 0.3833], ["Br", "2a", 0.3215, 0, 0.1391], ["Br", "2a", 0.5053, 0, 0.6225], ["Br", "2a", 0.6586, 0, 0.3812], ["Br", "2a", 0.6721, 0, 0.8657], ["Br", "2a", 0.8429, 0, 0.1261], ["Br", "4b", 0.0854, 0.2333, 0.1239], ["Br", "4b", 0.241, 0.2369, 0.6274], ["Br", "4b", 0.419, 0.2621, 0.8735], ["Br", "4b", 0.4267, 0.2481, 0.3745]], "relaxed_in": "r²SCAN+rVV10", "starting_structure": "a calculated one from the Alexandria database"}, "ground_state": {"method": "r²SCAN+rVV10", "program": "our DFT code", "energy_above_hull_meV_per_atom": 34, "magnetic_order": "none"}, "notes_on_the_results": {"notes": ["The basins leave out 3% of the cell, where the density is under 0.001 electrons per bohr³."]}, "run_times": {"this_property": ["Our DFT code, r²SCAN+rVV10 single point with Bader charges (24 atoms, 48 k-points): 59 s on 16 vCPUs (Intel Xeon)."]}}